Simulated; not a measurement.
{"formula": "Hf3ZrO8", "space_group": "P-1", "property": "point defect", "of": {"defect": "N on O's site", "site": ["O", "2i", 0.0536, 0.4797, 0.6207]}, "method": {"name": "r²SCAN supercell at one k-point, searched from several starting structures in PBEsol, relaxed in VASP, given its energies by single points in our DFT code, corrected for its size, and set against HSE06's band edges", "program": "VASP 6.6.1 for the supercells' structures, with our DFT code for their energies, our DFT code for the band edges and the permittivity, and pydefect 0.10.1 for the correction", "known_error": "Twenty-four acceptors' levels were 0.26 eV from measured ones on average, and mostly too deep; formation energies were 0.5 eV off for Schottky and Frenkel pairs, nearly all in halides, and a like calculation of neutral oxygen vacancies was 0.8 eV off. All those tests but the oxygen vacancies' had VASP's energies for the supercells, and not our DFT code's. The cells weren't relaxed again in our DFT code, which would usually change the energies only slightly. A capture's relaxation and emission peak are more sensitive to that."}, "notes": ["The remaining notes are on the crystal's structure and ground state.", "The gap in r²SCAN is typically 20 to 30% too narrow, by our tests."], "caution": "Some of these results are doubtful; see the notes after them.", "structure": {"cell": {"a": 5.124, "b": 5.304, "c": 10.385, "alpha": 89.94, "beta": 89.92, "gamma": 80.54}, "sites": [["Hf", "2i", 0.2232, 0.2082, 0.4791], ["Hf", "2i", 0.2236, 0.2084, 0.9794], ["Hf", "2i", 0.2244, 0.7089, 0.7712], ["Zr", "2i", 0.224, 0.7088, 0.2711], ["O", "2i", 0.0497, 0.9791, 0.1281], ["O", "2i", 0.0504, 0.4769, 0.1206], ["O", "2i", 0.0526, 0.9777, 0.6284], ["O", "2i", 0.0536, 0.4797, 0.6207], ["O", "2i", 0.4289, 0.3458, 0.8335], ["O", "2i", 0.4303, 0.342, 0.3333], ["O", "2i", 0.4306, 0.844, 0.4175], ["O", "2i", 0.4314, 0.8451, 0.9164]], "relaxed_in": "r²SCAN", "starting_structure": "an ordered model of a disordered alloy, made by putting other elements into a structure from the Materials Project or the Crystallography Open Database and relaxing it with the learned potential PET-OMat"}, "values": {"host_band_gap_eV": 5.51, "stable_charges": null, "transition_levels": [{"charges": "+3/+1", "above_valence_band_eV": null, "below_conduction_band_eV": null}, {"charges": "+1/0", "above_valence_band_eV": null, "below_conduction_band_eV": null}, {"charges": "0/-1", "above_valence_band_eV": 1.48, "below_conduction_band_eV": 4.04}], "formation_energy_with_fermi_level_at_valence_band_top_eV": {"+3": null, "+2": -0.06, "+1": null, "0": 2.52, "-1": 3.99}, "formation_energy_with_fermi_level_in_mid_gap_eV": 1.24, "growth_for_these_energies": {"favours_the_defect": "most", "chemical_potentials_from_elements_at_0_K_eV": {"N": -1.03, "O": -4.12}, "in_equilibrium_with": ["N₂ gas at 1000 K and 1 bar", "solid ZrO₂ from the Materials Project", "solid Hf₃O₃N₂ from our own calculations"]}, "unpaired_electrons": {"+3": null, "+1": null, "0": 1, "-1": 0}, "capture_of_a_carrier": {"charge_before": 0, "captures": "electron", "zero_phonon_line_eV": 4.04, "relaxation_energy_eV": 1.24, "mean_phonon_energy_meV": 54, "huang_rhys_factor": null, "classical_barrier_to_nonradiative_capture_eV": null, "emission_peak_if_radiative_eV": 2.8, "emission_width_at_300_K_eV": 0.69}}, "ground_state": {"method": "r²SCAN", "program": "our DFT code", "energy_above_hull_meV_per_atom": 0, "magnetic_order": "none"}, "notes_on_the_results": {"notes": ["Charges from +3 to −1 were calculated, in a supercell of 96 atoms whose images lie 10.6 Å apart. There, at one mean-value k-point, away from Γ, VASP relaxed 17 defect structures with PBEsol, and then, with r²SCAN, the best at each charge that the defect held. A relaxation stops, often at its first step in the second functional, once it is predicted to gain under 4 meV more in the first or 8 meV in the second, and that gain is counted. One that runs out of steps may have up to 50 meV left. The size correction (after Kumagai and Oba) uses a static permittivity of 15 to 21 by axis. Of three sites it is on the one that is lowest at a charge of −1, by 0.01 and 0.52 eV in PBEsol. Its other charges were started only there, and on another site its levels may differ. Of the eight sites that O has, only three were calculated.", "Aligned by the mean electrostatic potential, HSE06's valence-band top lies 0.69 eV below r²SCAN's, and its conduction-band bottom 0.42 eV above r²SCAN's, whose gap is 4.40 eV with the supercell's settings. These values leave out spin–orbit coupling, which hardly changes the ground state's gap. Unless it is said below, a deep level stays put while those edges move, so its depth changes by that edge's shift.", "The formation energies and levels are from single points in our DFT code with r²SCAN, at the same k-point, on the structures that VASP relaxed: the perfect cell's and the defect's at charges of +3, +2, +1, 0 and −1. The elements' energies are our DFT code's too, as the chemical potentials are. The structures, the spins, the orbitals that decide which states count and the relaxation that follows a capture are VASP's. So are r²SCAN's own gap and band edges above, and the energy by which the perfect crystal traps a carrier, which therefore compares only roughly with the energies here.", "A charge between +3 and +1 may be stable too.", "At a charge of −1, it has 3 Hf at 2.11 to 2.18 Å, 1 Zr at 2.12 Å and 2 O at 2.59 to 2.63 Å, where O had 3 Hf at 2.14 to 2.25 Å, 1 Zr at 2.18 Å and 2 O at 2.56 Å. At a charge of 0, with one unpaired electron and 61% of the atoms' spin on one N, it has 3 Hf at 2.16 to 2.44 Å, 1 Zr at 2.20 Å and 3 O at 2.63 Å, where O had 3 Hf at 2.14 to 2.25 Å, 1 Zr at 2.18 Å and 3 O at 2.55 to 2.66 Å. At a charge of +1, it has 2 O at 1.56 to 2.68 Å, 1 Zr at 2.14 Å and 2 Hf at 2.27 Å, where O had 3 Hf at 2.14 to 2.25 Å, 1 Zr at 2.18 Å and 2 O at 2.56 Å (of which 1 Hf is now 2.38 Å away), and lies 0.3 Å off the site, and one O atom has moved 0.7 Å towards the defect's site. At a charge of +3, it has 2 O at 1.45 to 1.51 Å and 1 Zr at 2.37 Å, where O had 3 Hf at 2.14 to 2.25 Å, 1 Zr at 2.18 Å and 2 O at 2.56 Å (of which 3 Hf are now 2.49 to 3.51 Å away and 1 O is now 3.33 Å away), and lies 1.5 Å off the site, and one Zr atom has moved 1.2 Å away from the defect's site.", "At a charge of 0 the defect can capture an electron from the conduction-band bottom, which frees 4.04 eV. The atoms then move, by 2.9 amu^½ Å in mass-weighted distance, and give 1.24 eV to phonons, so the emission peaks at 2.80 eV. Of that relaxation, 0.31 eV is the correction for the cell's size, mostly for the ions' polarisation beyond it. The motion and its forces are only those within the cell. By the forces that set off that motion, the phonons' mean energy is 54 meV. That makes the band 0.61 eV wide at half its height in the cold, and 0.69 eV at 300 K. The classical barrier to capture and the Huang–Rhys factor are too sensitive to the small forces that were left on the initial structure to be given. Any error in HSE06's gap passes into these energies. Stiff modes rule the phonons' mean energy, so a Huang–Rhys factor made from it would be a lower bound. The electron is taken from its band's edge, though by this method it first traps itself in this crystal, by 0.29 eV, which would lower the zero-phonon line by as much. In our tests in GaN, this method's emission peaks were 0.15 to 0.9 eV too low.", "N₂ and O₂ are taken as no richer than at 1000 K and 1 bar, and all else is at 0 K. With the Fermi level near enough to the valence-band top, or less than 1.52 eV below the conduction-band bottom, its energy is below zero, so it would form until it had pushed the Fermi level back.", "The charge 0 came out stable by no more than this method's error, so it may not be stable at all. No charge more positive than +3 was calculated, though it may reach one, so a level may be missing, and the formation energy too high. Only the nearest neighbours are listed, so longer bonds may be left out. HSE06 often makes so wide a gap too narrow, by a few tenths of an eV or, in the widest, by over 2 eV, so levels may lie further from one edge or both than is given, and one just inside the true gap may be missed. The edges' error also passes into the formation energies of charged states, and of those with a shallow or localised carrier.", "With two or more holes, this defect may have a lower structure than the search found, since the atoms around it can then bond or move in more ways than were tried. So the values that this is likeliest to change aren't given, and the others are for the structures that were found."]}, "run_times": {"this_property": ["Our DFT code, r²SCAN single point, 7 runs: from 18 s (24 atoms, 40 k-points) to 5.1 min (96 atoms, 1 k-point, spin-polarised) on 4 vCPUs, summing to 18 min.", "Our DFT code, HSE06 single point with band energies (24 atoms, 18 k-points, bands at 2 k-points): 1.8 min on 16 vCPUs (AMD EPYC).", "Our DFT code, r²SCAN single point with band energies (24 atoms, 72 k-points, bands at 4 k-points): 12 s on 16 vCPUs (AMD EPYC).", "Our DFT code, r²SCAN DFPT Γ-point phonons, permittivity and Born charges with their ground state (24 atoms, 40 k-points, further k-points of its own for the field's response): 94 s on 16 vCPUs (AMD EPYC).", "pydefect, finite-size charge corrections, 20 runs: 2 to 3 s each on 4 vCPUs, summing to 49 s.", "Its runs, timed or not, include those on the perfect crystal, and any on an element, but not those behind its hull of competing phases."]}}